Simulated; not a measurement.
{"conductor": "Cu (fcc)", "space_group": "Fm-3m (225)", "shape": "a free-standing (110) film", "atoms_in_the_bare_cut's_repeat": "Cu7", "nominal_thickness_nm_at_r²SCAN's_lattice": 0.88, "series": ["The (110) films of Cu (fcc)"], "about": "The ballistic conductance counts the channels that are open along the current, with the atoms at rest. It's the most that this perfect periodic structure could pass, with ideal contacts, and isn't a resistivity: a real line conducts far less once it's longer than a mean free path, and roughness can scatter its surface's states most.", "method": "Plane-wave PAW DFT in VASP, in r²SCAN, PBEsol and RPBE, at 450 eV, with the datasets Cu, about 15 Å of vacuum and no dipole correction. The structure is r²SCAN's, and in PBEsol and RPBE it's scaled evenly to that method's own bulk volume, without being relaxed again. The self-consistent run, which gives the work function, has a Gaussian smearing of 0.06 eV, and k-points that span 96 Å or more. In its fixed potential we took the bands and their slopes at 714 k-points in r²SCAN, on a mesh that is 2 times as fine near the Fermi level. Our own script then continued each level linearly across its cell of that mesh, found the chemical potential at 300 K, and averaged the number of open channels over the electrons' energies. The bulk's values are calculated likewise, along the same direction. The nominal thickness is that of a layer that holds the conductor's atoms at the bulk's mean volume for an atom. The excess energy is at 0 K, over as much of the bulk crystal as its atoms make. 1 fΩ m² is 10⁻¹⁵ Ω m², and one quantum is 77.5 µS.", "structure_found_by": "It's a flat cut through the crystal. It keeps r²SCAN's bulk lattice along its plane, in the shortest repeat. PBEsol relaxed all its atoms, both as cut and from a shaken start with no symmetry. The shaken one ended no lower, to within 4 meV, so r²SCAN then relaxed the other. Longer repeats and other packings weren't searched, so it needn't be the lowest form, and a real film might reconstruct or break up. r²SCAN's relaxation has 0.1 eV of smearing, and k-points that span 40 Å or more. With those it also tried a start with parallel moments and one with mixed signs. No moment of 0.1 μB stayed that lowers the cell by 3 meV, so the final runs start with no spin.", "tests": "Our sums gave free electrons' exact conductance within 1% in one, two and three dimensions, but they can miscount at a node or a small gap, usually upwards, unless the mesh there is very fine. Several metals' bulk conductances are within about 1% of those that a second code, our DFT code, gave by another method, and CoSi's and CuAl2's within 3%. A finer mesh moved most tested bulks' by at most about 1%. In seven films, of Cu, Ru, Mo, NiAl, MoP, CoSi and NbAs, a cutoff of 600 eV, 5 Å more vacuum, denser k-points or a finer mesh for the bands moved r²SCAN's conductance by at most 1.1%, its excess energy by 0.4% and its work function by 0.03 eV (0.7%). ", "lab_check": "The conductance hasn't been checked against measurements. The work functions missed our check, on 24 clean faces of ten elements, in films of 1.5 nm or more, against Derry, Kern and Worth's recommended values (as arXiv:1902.07811 quotes them). On average r²SCAN's were 0.28 eV (5.9%) off, PBEsol's 0.20 eV (4.2%) and RPBE's 0.41 eV (8.7%), mostly too low, where our mark was 5%. Their changes between faces were 38 to 43% off, against a mark of 35%, though about 89% had the right sign.", "results": {"r²SCAN": {"ballistic_conductance_along": {"[1-10]": {"in_quanta_of_2e2_over_h_per_nm_of_width": 14.0, "per_area_of_the_cross_section_per_fOhm_m2": 1.23, "the_bulk's_per_fOhm_m2": 1.17, "over_the_bulk's": 1.04, "quanta_with_the_chemical_potential_shifted_by_eV": {"-0.2": 13.5, "-0.1": 13.0, "+0.1": 13.8, "+0.2": 13.9}, "conductivity_over_the_bulk's_if_all_states_had_one_lifetime": 1.01}, "[001]": {"in_quanta_of_2e2_over_h_per_nm_of_width": 10.9, "per_area_of_the_cross_section_per_fOhm_m2": 0.955, "the_bulk's_per_fOhm_m2": 1.11, "over_the_bulk's": 0.863, "quanta_with_the_chemical_potential_shifted_by_eV": {"-0.2": 10.6, "-0.1": 10.8, "+0.1": 11.0, "+0.2": 11.1}, "conductivity_over_the_bulk's_if_all_states_had_one_lifetime": 0.76}}, "density_of_states_at_the_chemical_potential_per_eV_and_atom_of_the_conductor": 0.292, "the_bulk's_density_of_states": 0.282, "work_function_eV": 4.31, "excess_energy_eV_per_atom": 0.288, "excess_energy_per_nominal_surface_J_m2": 1.79}, "PBEsol": {"lengths_scaled_by": 0.9966, "ballistic_conductance_along": {"[1-10]": {"in_quanta_of_2e2_over_h_per_nm_of_width": 14.0, "per_area_of_the_cross_section_per_fOhm_m2": 1.23, "the_bulk's_per_fOhm_m2": 1.18, "over_the_bulk's": 1.04, "quanta_with_the_chemical_potential_shifted_by_eV": {"-0.2": 13.6, "-0.1": 13.0, "+0.1": 13.9, "+0.2": 14.0}, "conductivity_over_the_bulk's_if_all_states_had_one_lifetime": 1.01}, "[001]": {"in_quanta_of_2e2_over_h_per_nm_of_width": 11.1, "per_area_of_the_cross_section_per_fOhm_m2": 0.978, "the_bulk's_per_fOhm_m2": 1.12, "over_the_bulk's": 0.875, "quanta_with_the_chemical_potential_shifted_by_eV": {"-0.2": 10.6, "-0.1": 10.9, "+0.1": 11.2, "+0.2": 11.3}, "conductivity_over_the_bulk's_if_all_states_had_one_lifetime": 0.775}}, "density_of_states_at_the_chemical_potential_per_eV_and_atom_of_the_conductor": 0.301, "the_bulk's_density_of_states": 0.295, "work_function_eV": 4.44, "excess_energy_eV_per_atom": 0.3, "excess_energy_per_nominal_surface_J_m2": 1.88}, "RPBE": {"lengths_scaled_by": 1.0272, "ballistic_conductance_along": {"[1-10]": {"in_quanta_of_2e2_over_h_per_nm_of_width": 13.5, "per_area_of_the_cross_section_per_fOhm_m2": 1.15, "the_bulk's_per_fOhm_m2": 1.12, "over_the_bulk's": 1.03, "quanta_with_the_chemical_potential_shifted_by_eV": {"-0.2": 13.5, "-0.1": 13.2, "+0.1": 13.7, "+0.2": 13.6}, "conductivity_over_the_bulk's_if_all_states_had_one_lifetime": 1.0}, "[001]": {"in_quanta_of_2e2_over_h_per_nm_of_width": 10.8, "per_area_of_the_cross_section_per_fOhm_m2": 0.918, "the_bulk's_per_fOhm_m2": 1.05, "over_the_bulk's": 0.873, "quanta_with_the_chemical_potential_shifted_by_eV": {"-0.2": 10.6, "-0.1": 10.6, "+0.1": 10.9, "+0.2": 11.0}, "conductivity_over_the_bulk's_if_all_states_had_one_lifetime": 0.779}}, "density_of_states_at_the_chemical_potential_per_eV_and_atom_of_the_conductor": 0.313, "the_bulk's_density_of_states": 0.309, "work_function_eV": 4.15, "excess_energy_eV_per_atom": 0.219, "excess_energy_per_nominal_surface_J_m2": 1.29}}, "agreement_on_the_conductance_per_area": {"[1-10]": {"range_across_methods_as_percent_of_their_mean": 7, "it_is": "within 3% of the bulk's in at least one method"}, "[001]": {"range_across_methods_as_percent_of_their_mean": 6, "it_is": "below the bulk's in every method"}}, "inside_the_film": {"about": "In r²SCAN. The shares of the conductance along [1-10] weigh each state by its projections on the atoms' spheres, which favour d orbitals.", "layers": 7, "spacings_of_the_top_layers_in_the_bulk_and_here_A": [[1.264, 1.141], [1.264, 1.309], [1.264, 1.257]], "percent_of_the_conductance_by_layer_from_the_top": [["Cu", 14.2], ["Cu", 14.0], ["Cu", 15.2], ["Cu", 13.2], ["Cu", 15.1], ["Cu", 14.0], ["Cu", 14.2]]}, "structure_in_r²SCAN": {"repeat_A": [[2.5284, 0.0, 0.0], [0.0, 3.5756, 0.0]], "currents'_directions": {"[1-10]": [1.0, 0.0, 0.0], "[001]": [0.0, 1.0, 0.0]}, "atoms_A": [["Cu", 0.0, 0.0, 7.593], ["Cu", 1.264, 1.788, 8.734], ["Cu", 0.0, 0.0, 10.043], ["Cu", 1.264, 1.788, 11.3], ["Cu", 0.0, 0.0, 12.557], ["Cu", 1.264, 1.788, 13.866], ["Cu", 0.0, 0.0, 15.007]]}, "run_times": ["r²SCAN relaxation of a bulk crystal, in VASP (1 atoms): 18 s on 16 vCPUs (AMD EPYC).", "r²SCAN bands of a bulk crystal, in VASP (1 atoms): 175 s on 16 vCPUs (AMD EPYC).", "PBEsol relaxation of a bulk crystal, in VASP, 2 runs (1 atoms): 5 to 10 s each on 16 vCPUs (AMD EPYC).", "PBEsol bands of a bulk crystal, in VASP (1 atoms): 83 s on 16 vCPUs (AMD EPYC).", "RPBE relaxation of a bulk crystal, in VASP, 2 runs (1 atoms): 6 to 14 s each on 16 vCPUs (AMD EPYC).", "RPBE bands of a bulk crystal, in VASP (1 atoms): 78 s on 16 vCPUs (AMD EPYC).", "PBEsol relaxation of a film, in VASP, 2 runs (7 atoms): 124 to 267 s each on 16 vCPUs (AMD EPYC).", "r²SCAN relaxation of a film, in VASP (7 atoms): 294 s on 16 vCPUs (AMD EPYC).", "r²SCAN single point of a film, in VASP, 2 runs (7 atoms): 331 to 436 s each on 16 vCPUs (AMD EPYC).", "r²SCAN bands of a film, in VASP (7 atoms): 1,896 s on 16 vCPUs (AMD EPYC).", "r²SCAN single point of a bulk crystal, in VASP (1 atoms): 209 s on 16 vCPUs (AMD EPYC).", "PBEsol bands of a film, in VASP (7 atoms): 1,056 s on 16 vCPUs (AMD EPYC).", "PBEsol single point of a bulk crystal, in VASP (1 atoms): 167 s on 16 vCPUs (AMD EPYC).", "RPBE bands of a film, in VASP (7 atoms): 1,669 s on 16 vCPUs (AMD EPYC).", "RPBE single point of a bulk crystal, in VASP (1 atoms): 144 s on 16 vCPUs (AMD EPYC)."]}